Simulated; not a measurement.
{"material": "amorphous SiO₂/largely crystalline HfO₂ with an oxide layer of 75% Sn and 25% Y", "family": "dipole layers between amorphous silica and largely crystalline hafnia", "design": {"dopant": "Sn", "codopant": "Y", "share": 25}, "added_cations_1e14_per_cm2": {"Sn": 5.44, "Y": 1.81}, "method": "Learned potentials made this structure. NEP89 quenched the two films, and PET-MAD relaxed them, and then, with every mass set to 25 u, melted the middle of the stack at 5000 K, held it at 3200 K for 4.5 ps, cooled it to 1400 K in 9 ps and then to 100 K, and relaxed it. r²SCAN at 500 eV (PAW, Γ point, dipole correction) then relaxed it for up to 12 steps, towards 0.12 eV/Å. Atoms tagged 0 stayed where the potentials put them, and those tagged 2 moved as one body. The undoped stacks' and crystalline oxides' values were calculated beforehand in the DFT code, with the same PAW files. A threshold shift is the vacuum step of a blank, which is the same stack with a layer of HfO₂, less this stack's.", "check_against_measurements": "This method missed its check: for six elements, differences between mean shifts were 0.32 V off, where 0.25 was allowed and predicting no change gives 0.44. That supports a large change's direction, and not its size. The other quantities are unchecked. No measured shift was compared for Sn. Measured with Y alone, in other stacks: −0.14 V for 0.1 nm of its oxide, and −0.22 V for 0.7 nm (Zheng et al., IEEE Transactions on Electron Devices, 2022).", "limits": "There is no silicon channel, gate metal or fixed charge, and the layer was put at the interface by hand. The potentials have no explicit long-range electrostatics. PET-MAD's energies favour large dipoles more than r²SCAN's do, so it probably exaggerates differences between layers. The slab's free faces can set its gap. The melt's height is fixed by an assumed volume for each oxide, which the added thickness mostly repeats.", "note": "This is one small glass. Its step scatters from glass to glass by 0.6 to 1.2 V, depending on the layer, so only the mean of many is a prediction. A state's shares are as the DFT code divides it among the atoms, and another division would give other shares.", "zero_of_the_shifts": "The blank only adds HfO₂ to HfO₂, which should shift nothing, yet its vacuum step lies 0.26 ± 0.05 V from that of the stack with no layer, for an unknown cause. So the zero of these shifts is unsure by about that much, and those from the blank were mostly more negative than the measured ones. This layer's mean shift is negative from the blank and positive from the stack with no layer, so the calculation doesn't show which way it moves a threshold.", "threshold_shift_of_all_cells_V": {"mean": -0.056, "standard_error": 0.067, "cells": 123, "mean_from_the_stack_with_no_layer": 0.187}, "r2SCAN": {"vacuum_step_hafnia_less_silica_eV": -1.175, "slab_gap_eV": 3.421, "highest_filled_state_shares": {"O": 0.96, "Si": 0.0, "Hf": 0.01, "Y": 0.0, "Sn": 0.02}, "lowest_empty_state_shares": {"O": 0.57, "Si": 0.02, "Hf": 0.07, "Y": 0.01, "Sn": 0.33}, "threshold_shift_V": -0.452, "largest_force_left_eV_per_angstrom": 0.091, "dopants": {"Sn": {"effective_coordination_number": 4.93, "oxygen_bond_angstrom": 2.025, "share_of_its_oxygens_on_Si": 0.17, "share_of_its_oxygens_on_Hf": 0.79}, "Y": {"effective_coordination_number": 5.63, "oxygen_bond_angstrom": 2.275, "share_of_its_oxygens_on_Si": 0.5, "share_of_its_oxygens_on_Hf": 0.6}}, "Si_O_Si_bridges": 43, "oxygens_on_one_Si": 10, "O_O_bonds": 0}, "structure_from_the_learned_potentials": {"cell_angstrom": [10.5, 10.5, 30.0], "elements": "O O O Si O Si Si Si O O O O O O Si O Si Si O O O O O O Si O Si O O Si Si Si O Si O O O Si Si O O O O O O O O Si O O O Si O Si O O O O O O Si O Si O Si O Si O Si O Si O O O O O O O Hf O O O O O O Hf Hf Hf O Hf O Hf O O Hf O O O O O O O O O O Hf O O Hf O O O O Hf O Hf Hf O O O O Hf O Hf O O Hf O O O Hf Hf O O Hf Hf Hf Hf O Hf Hf O O Hf O Y Sn O O O Y O O Sn O Sn O Sn O O Sn O O Sn O O O", "tags": "10100011111111100111100011000101010111110011101110101110000000100111000011211211212212221111122212121121122211221111222221211221111121222221222111111111111111111111111", "positions_angstrom": [[10.213, 0.607, 17.166], [4.009, 0.845, 6.088], [10.27, 3.566, 16.474], [4.506, 9.771, 6.203], [3.148, 3.468, 6.555], [2.521, 4.906, 7.152], [3.457, 4.788, 10.07], [9.188, 2.951, 9.575], [3.264, 0.297, 14.211], [10.204, 6.458, 11.613], [9.509, 2.164, 12.697], [8.147, 7.831, 12.819], [2.252, 5.606, 10.813], [5.436, 7.225, 11.888], [1.806, 0.597, 13.597], [4.399, 2.02, 8.448], [7.486, 9.611, 6.394], [3.761, 1.74, 9.995], [1.439, 9.972, 12.443], [2.668, 0.506, 10.233], [7.339, 0.933, 11.935], [7.993, 0.663, 6.253], [10.472, 0.589, 6.637], [8.596, 8.468, 5.98], [5.982, 0.255, 11.431], [7.559, 6.334, 10.723], [9.773, 7.464, 6.536], [3.448, 8.718, 5.492], [9.188, 4.302, 8.665], [2.176, 9.631, 11.026], [3.411, 1.947, 7.15], [8.746, 7.236, 11.466], [0.634, 7.739, 5.646], [0.364, 2.66, 11.957], [2.069, 1.305, 7.809], [3.546, 8.839, 11.298], [1.814, 6.086, 13.384], [4.566, 8.452, 12.453], [1.131, 5.732, 11.976], [8.063, 3.109, 10.712], [2.666, 6.396, 6.444], [0.243, 10.16, 9.033], [9.14, 8.442, 10.421], [3.167, 3.212, 10.376], [0.552, 4.218, 12.376], [9.349, 5.873, 6.463], [6.034, 9.844, 10.104], [4.015, 3.152, 15.908], [1.309, 8.442, 10.301], [8.902, 1.745, 8.531], [4.93, 1.432, 11.074], [9.834, 4.478, 7.177], [4.994, 5.205, 10.442], [7.961, 2.411, 12.194], [0.113, 2.629, 10.348], [1.863, 9.152, 7.332], [10.144, 7.732, 8.113], [6.03, 9.548, 5.621], [9.42, 3.087, 6.371], [0.948, 4.583, 7.325], [9.185, 1.55, 6.931], [3.348, 5.159, 8.509], [5.948, 6.53, 10.506], [7.209, 9.273, 7.957], [2.166, 7.961, 6.217], [7.186, 3.309, 13.24], [10.416, 8.629, 9.457], [3.943, 8.032, 13.875], [1.078, 0.036, 7.693], [4.611, 9.432, 7.8], [5.838, 8.989, 8.755], [5.655, 7.423, 9.143], [8.495, 9.53, 18.958], [5.805, 9.304, 15.536], [1.678, 4.359, 24.456], [5.787, 0.862, 20.837], [8.427, 7.358, 20.293], [4.117, 0.85, 24.506], [9.608, 0.73, 19.244], [8.652, 9.351, 15.074], [1.713, 2.612, 22.499], [3.85, 7.5, 16.672], [1.677, 0.859, 24.452], [6.93, 7.854, 24.457], [3.091, 0.903, 20.221], [5.555, 4.353, 22.983], [0.306, 4.356, 22.98], [8.223, 6.102, 24.081], [0.084, 2.605, 18.82], [7.13, 4.64, 14.745], [5.637, 9.773, 18.84], [1.73, 5.97, 20.353], [1.748, 8.725, 15.764], [4.12, 4.352, 24.507], [5.554, 0.851, 22.984], [9.368, 0.855, 24.508], [3.505, 9.846, 17.551], [1.715, 9.604, 22.498], [2.487, 2.19, 18.243], [9.37, 4.354, 24.506], [8.274, 0.862, 20.766], [0.658, 7.804, 20.871], [9.686, 2.607, 22.69], [3.229, 8.359, 20.093], [0.616, 4.351, 20.863], [8.221, 9.602, 24.082], [9.691, 9.607, 22.693], [4.438, 2.602, 22.693], [6.989, 9.697, 20.371], [3.017, 4.22, 20.195], [6.965, 6.104, 22.497], [9.689, 6.104, 22.687], [5.826, 4.366, 20.882], [1.756, 7.129, 17.202], [5.871, 7.901, 20.783], [6.929, 2.518, 20.324], [8.22, 2.604, 24.083], [4.44, 9.601, 22.69], [6.966, 9.598, 22.5], [6.929, 4.356, 24.453], [1.679, 7.853, 24.45], [1.077, 2.093, 16.81], [1.716, 6.101, 22.494], [9.902, 7.991, 19.164], [5.35, 2.734, 18.997], [4.44, 6.102, 22.69], [0.304, 0.858, 22.983], [8.05, 4.435, 19.579], [3.059, 6.308, 18.759], [5.687, 6.236, 18.792], [4.309, 1.004, 18.458], [1.682, 2.629, 20.204], [9.371, 7.852, 24.503], [0.533, 0.92, 20.852], [0.306, 7.853, 22.978], [5.558, 7.851, 22.983], [2.97, 6.101, 24.079], [2.97, 2.603, 24.082], [4.12, 7.851, 24.507], [6.974, 6.071, 20.387], [2.971, 9.6, 24.081], [6.963, 2.602, 22.5], [6.926, 0.853, 24.453], [4.533, 8.052, 18.66], [4.815, 3.954, 14.709], [3.857, 6.013, 14.907], [10.387, 9.562, 15.886], [5.59, 9.72, 12.653], [10.254, 7.936, 17.12], [1.814, 5.739, 15.963], [0.406, 4.734, 14.661], [8.92, 5.33, 14.498], [0.522, 6.278, 18.762], [4.478, 4.587, 18.884], [2.397, 2.979, 15.506], [1.96, 9.778, 20.5], [6.229, 6.474, 14.714], [3.787, 9.366, 15.55], [8.017, 1.961, 18.588], [0.764, 0.703, 14.873], [7.128, 8.294, 14.468], [1.627, 1.952, 12.676], [4.076, 4.428, 16.968], [8.802, 3.643, 17.879], [7.397, 4.106, 16.602], [4.548, 1.773, 16.564], [0.628, 9.639, 19.051]]}, "structure_after_r2SCAN": {"cell_angstrom": [10.5, 10.5, 30.0], "elements": "O O O Si O Si Si Si O O O O O O Si O Si Si O O O O O O Si O Si O O Si Si Si O Si O O O Si Si O O O O O O O O Si O O O Si O Si O O O O O O Si O Si O Si O Si O Si O Si O O O O O O O Hf O O O O O O Hf Hf Hf O Hf O Hf O O Hf O O O O O O O O O O Hf O O Hf O O O O Hf O Hf Hf O O O O Hf O Hf O O Hf O O O Hf Hf O O Hf Hf Hf Hf O Hf Hf O O Hf O Y Sn O O O Y O O Sn O Sn O Sn O O Sn O O Sn O O O", "tags": "10100011111111100111100011000101010111110011101110101110000000100111000011211211212212221111122212121121122211221111222221211221111121222221222111111111111111111111111", "positions_angstrom": [[10.183, 0.757, 17.016], [4.009, 0.845, 6.088], [10.23, 3.676, 16.306], [4.506, 9.771, 6.203], [3.148, 3.468, 6.555], [2.521, 4.906, 7.152], [3.471, 4.78, 10.06], [9.196, 2.953, 9.567], [3.332, 0.41, 14.114], [10.18, 6.458, 11.523], [9.579, 2.156, 12.655], [8.127, 7.879, 12.746], [2.26, 5.614, 10.762], [5.4, 7.202, 11.868], [1.868, 0.681, 13.511], [4.399, 2.02, 8.448], [7.486, 9.611, 6.394], [3.789, 1.746, 9.996], [1.478, 10.01, 12.414], [2.692, 0.518, 10.206], [7.382, 0.923, 11.944], [7.993, 0.663, 6.253], [10.472, 0.589, 6.637], [8.596, 8.468, 5.98], [6.024, 0.264, 11.417], [7.547, 6.324, 10.702], [9.773, 7.464, 6.536], [3.448, 8.718, 5.492], [9.188, 4.302, 8.665], [2.192, 9.647, 10.993], [3.411, 1.947, 7.15], [8.729, 7.248, 11.415], [0.634, 7.739, 5.646], [0.407, 2.702, 11.905], [2.069, 1.305, 7.809], [3.573, 8.863, 11.228], [1.786, 6.2, 13.285], [4.571, 8.47, 12.396], [1.122, 5.774, 11.894], [8.085, 3.096, 10.718], [2.666, 6.396, 6.444], [0.243, 10.16, 9.033], [9.118, 8.464, 10.386], [3.187, 3.212, 10.379], [0.562, 4.261, 12.336], [9.349, 5.873, 6.463], [6.053, 9.856, 10.09], [3.996, 3.282, 15.754], [1.308, 8.448, 10.298], [8.902, 1.745, 8.531], [4.961, 1.434, 11.074], [9.834, 4.478, 7.177], [5.008, 5.182, 10.43], [8.017, 2.398, 12.201], [0.144, 2.669, 10.3], [1.863, 9.152, 7.332], [10.144, 7.732, 8.113], [6.03, 9.548, 5.621], [9.42, 3.087, 6.371], [0.948, 4.583, 7.325], [9.185, 1.55, 6.931], [3.348, 5.159, 8.509], [5.941, 6.52, 10.493], [7.209, 9.273, 7.957], [2.166, 7.961, 6.217], [7.271, 3.297, 13.265], [10.413, 8.633, 9.451], [3.906, 8.124, 13.812], [1.078, 0.036, 7.693], [4.611, 9.432, 7.8], [5.838, 8.989, 8.755], [5.655, 7.423, 9.143], [8.511, 9.681, 18.876], [5.826, 9.416, 15.45], [1.69, 4.557, 24.295], [5.775, 1.067, 20.67], [8.495, 7.406, 20.105], [4.129, 1.048, 24.345], [9.602, 0.901, 19.097], [8.669, 9.46, 14.927], [1.725, 2.81, 22.339], [3.852, 7.638, 16.558], [1.689, 1.057, 24.292], [6.942, 8.051, 24.296], [3.098, 1.084, 20.082], [5.567, 4.551, 22.822], [0.318, 4.554, 22.82], [8.235, 6.3, 23.92], [0.06, 2.793, 18.664], [7.102, 4.749, 14.654], [5.661, 9.968, 18.687], [1.747, 6.138, 20.209], [1.758, 8.885, 15.663], [4.132, 4.55, 24.346], [5.566, 1.049, 22.823], [9.379, 1.053, 24.348], [3.526, 9.98, 17.441], [1.727, 9.802, 22.338], [2.448, 2.303, 18.087], [9.382, 4.552, 24.345], [8.272, 1.074, 20.616], [0.68, 7.997, 20.713], [9.698, 2.805, 22.53], [3.248, 8.554, 19.967], [0.628, 4.536, 20.705], [8.233, 9.8, 23.921], [9.703, 9.805, 22.532], [4.45, 2.8, 22.532], [6.978, 9.916, 20.221], [3.022, 4.375, 20.011], [6.977, 6.302, 22.336], [9.701, 6.302, 22.526], [5.809, 4.548, 20.718], [1.775, 7.304, 17.085], [5.903, 8.085, 20.588], [6.927, 2.717, 20.161], [8.232, 2.802, 23.923], [4.451, 9.799, 22.53], [6.978, 9.796, 22.339], [6.941, 4.554, 24.292], [1.691, 8.051, 24.289], [1.065, 2.225, 16.637], [1.728, 6.299, 22.333], [9.926, 8.153, 19.019], [5.344, 2.925, 18.822], [4.452, 6.3, 22.53], [0.316, 1.055, 22.822], [8.045, 4.569, 19.445], [3.109, 6.486, 18.654], [5.723, 6.397, 18.602], [4.313, 1.168, 18.324], [1.678, 2.813, 20.039], [9.383, 8.05, 24.342], [0.535, 1.106, 20.688], [0.318, 8.051, 22.817], [5.57, 8.049, 22.823], [2.982, 6.299, 23.918], [2.981, 2.801, 23.921], [4.131, 8.049, 24.346], [6.978, 6.234, 20.225], [2.983, 9.798, 23.92], [6.975, 2.8, 22.34], [6.938, 1.05, 24.292], [4.562, 8.233, 18.548], [4.824, 4.074, 14.572], [3.833, 6.107, 14.811], [10.388, 9.7, 15.757], [5.636, 9.7, 12.616], [10.253, 8.081, 16.98], [1.778, 5.904, 15.865], [0.345, 4.922, 14.574], [8.862, 5.499, 14.382], [0.555, 6.444, 18.624], [4.488, 4.772, 18.707], [2.383, 3.131, 15.346], [1.968, 9.965, 20.34], [6.2, 6.591, 14.652], [3.821, 9.484, 15.451], [7.998, 2.111, 18.418], [0.824, 0.826, 14.783], [7.13, 8.391, 14.386], [1.702, 2.008, 12.566], [4.031, 4.571, 16.809], [8.808, 3.792, 17.748], [7.38, 4.313, 16.529], [4.52, 1.912, 16.425], [0.649, 9.821, 18.886]]}, "run_times": ["melt and quench of 2 cells with the learned potential PET-MAD, 64 runs (167 atoms): 2,192 to 5,399 s each on 4 vCPUs (AMD EPYC, Intel Xeon).", "r²SCAN relaxation, 127 runs (167 atoms): 117 to 1,279 s each on 16 vCPUs (AMD EPYC, Intel Xeon).", "HSE06 single point, 4 runs (167 atoms): 496 to 995 s each on 16 vCPUs (AMD EPYC, Intel Xeon)."]}